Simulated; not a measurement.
{"subject": "Segregation of Hf to the coincidence interface of Ru(0001) with β-Si3N4(0001)", "series": ["Guests at the coincidence interface of Ru(0001) with β-Si3N4(0001), in which the guest changes", "Hf at the interfaces of Ru (hcp), in which the other material or the faces that meet changes"], "method": "Plane-wave PAW r²SCAN, at a cutoff of 510 eV, with no spin–orbit coupling, zero-point energy or entropy. The periodic cell has 318 sites and one guest for every 1.58 nm² of the interface, 13.5 Å from its images. Its size is fixed, and its second interface, whose atoms are held, is 12.5 Å away across the Ru. The learned potential PET-MAD proposed forms at the interface from 33 starts. r²SCAN relaxed 7 of those forms, mostly the likeliest to be lowest. The perfect crystal, in a cell of 96 sites, was searched likewise. The starts had the guest both on sites and in holes, and an atom that it replaces goes to the perfect crystal. A guest beside a vacancy wasn't tried, and a large one may lie lower there. Nor was it tried on the sites of the Si3N4 or inside that, where it may lie lower. Relaxations ran to 0.015 eV/Å, looser than the program's default, on 2 k-points with a Gaussian smearing of 0.25 eV. Each energy is a single point on 16 k-points, at a smearing of 0.15 eV, with a search for lower electronic states, extrapolated to no smearing. In those the program solves a few k-points and interpolates to the rest, which isn't its default, and the search's trials take a coarser mesh. The other cells' meshes are about as dense. The other methods are such single points on r²SCAN's lowest structures, scaled to their own volume of Ru: PBEsol (480 eV, lengths × 0.9954) and RPBE (480 eV, lengths × 1.0116). Neighbours are an element's atoms up to 1.25 times as far as its nearest. A segregation energy is a form's energy less that of the guest's lowest form in the perfect crystal, so a negative one means that the interface binds it. Whether the guest would dissolve or precipitate isn't tested.", "known_errors": "In our tests on 6 cases at interfaces, twice the area moved the lowest segregation energy by 0.04 eV on average (8% of the mean size, and at most 0.11 eV), and the change in the work of separation by 0.07 eV on average (8% of the mean size, and at most 0.18 eV). Harder searches on other potentials found a form over 0.05 eV lower, in the bulk or at the interface, in none of 20 random cases, and on the faces in 4 of 20. None of those tests had a compound wire or SiO2. ", "lab_check": "Too few measurements could be compared to pass or fail our segregation energies at interfaces. Against the only one, a loosely measured enthalpy at Al's interface with Al₂O₃, r²SCAN bound the guest too weakly, by 57% of the measured size.", "clean_interface": {"method": "r²SCAN", "surface_cells_of_wire_and_partner": [25, 3], "angle_between_their_shortest_lattice_vectors_deg": 30.0, "wire_strain_percent": 0, "partner_principal_strains_percent": [2.6, 2.6], "wire_thickness_A": 12.5, "partner_thickness_A": 12.0, "wire_atoms_in_a_full_layer": 25, "wire_atoms_added_at_the_interface": 0, "wires_outer_layers": [{"atoms": 25, "spacing_from_the_partners_first_layer_A": 2.01}], "pairs_across_the_interface": {"Ru-N": {"shortest_A": 2.09, "within_2.6_A": {"pairs_per_nm2": 11.4, "mean_A": 2.26}}, "Ru-Si": {"shortest_A": 2.3, "within_3.08_A": {"pairs_per_nm2": 17.1, "mean_A": 2.69}}}, "work_of_separation_J_m2": 2.63, "work_of_parting_one_layer_within_the_wire_J_m2": 5.14, "found_by": "learned potentials' searches over translations and the number of the wire's atoms, with the lowest forms relaxed in r²SCAN. The orientation and termination were chosen, and the interface was kept sharp."}, "doubts": ["Some of these results are doubtful; see the notes after them."], "in_the_perfect_crystal": [{"form": "in place of Ru", "r²SCAN": {"site_without_the_guest": {"neighbours": "12 Ru at a mean 2.67 Å", "Voronoi_volume_A3": 13.5}, "guest_to_neighbours_A": {"Ru": [2.71, 2.71, 2.71, 2.71, 2.71, 2.71, 2.76, 2.76, 2.76, 2.76, 2.76, 2.76]}, "guest_Voronoi_volume_A3": 14.4, "largest_move_of_the_host_A": 0.06, "guest_Bader_charge_e": 1.61}}], "at_the_interface": [{"form": "interstitial, 1.3 Å from the plane, towards the Si3N4", "such_places_per_nm2": 1.89, "r²SCAN": {"nearest_site_of_the_clean_cell_A": 2.37, "guest_to_neighbours_A": {"N": [2.21, 2.28, 2.36, 2.56, 2.63, 2.73], "Ru": [2.61, 2.86], "Si": [2.74, 2.79, 2.97, 3.02, 3.04, 3.07]}, "guest_Voronoi_volume_A3": 14.0, "largest_move_of_the_host_A": 0.34, "guest_Bader_charge_e": 2.03, "segregation_energy_eV": -1.87}}, {"form": "in place of Ru, 0.2 Å from the plane", "such_places_per_nm2": 0.63, "r²SCAN": {"site_without_the_guest": {"neighbours": "9 Ru at a mean 2.62 Å and 4 N at a mean 3.22 Å", "Voronoi_volume_A3": 15.0}, "guest_off_that_site_A": 0.79, "guest_to_neighbours_A": {"N": [2.4, 2.73, 2.74, 2.75], "Ru": [2.72, 2.73, 2.73, 2.83, 2.83, 2.84, 3.18, 3.18, 3.18], "Si": [3.17, 3.17, 3.18, 3.92, 3.92, 3.93]}, "guest_Voronoi_volume_A3": 15.6, "largest_move_of_the_host_A": 0.08, "guest_Bader_charge_e": 1.85, "segregation_energy_eV": -1.86}}, {"form": "in place of Ru, 1.0 Å from the plane", "such_places_per_nm2": 1.89, "r²SCAN": {"site_without_the_guest": {"neighbours": "1 N at a mean 2.15 Å and 9 Ru at a mean 2.68 Å", "Voronoi_volume_A3": 14.2}, "guest_off_that_site_A": 0.42, "guest_to_neighbours_A": {"N": [2.08], "Ru": [2.73, 2.74, 2.77, 2.77, 2.77, 2.9, 2.91, 2.98, 2.99]}, "guest_Voronoi_volume_A3": 15.8, "largest_move_of_the_host_A": 0.2, "guest_Bader_charge_e": 1.81, "segregation_energy_eV": -1.85}}, {"form": "in place of Ru, 0.2 Å from the plane (the roomiest site)", "such_places_per_nm2": 1.89, "r²SCAN": {"site_without_the_guest": {"neighbours": "9 Ru at a mean 2.66 Å, 4 N at a mean 3.35 Å and 2 Si at a mean 3.29 Å", "Voronoi_volume_A3": 15.1}, "guest_off_that_site_A": 0.88, "guest_to_neighbours_A": {"N": [2.35, 2.45, 2.66], "Ru": [2.67, 2.72, 2.8, 2.83, 3.07, 3.16, 3.18, 3.26], "Si": [2.87, 2.91, 3.21]}, "guest_Voronoi_volume_A3": 15.4, "largest_move_of_the_host_A": 0.24, "guest_Bader_charge_e": 1.87, "segregation_energy_eV": -1.7}}, {"form": "in place of Ru, 0.9 Å from the plane", "such_places_per_nm2": 1.89, "r²SCAN": {"site_without_the_guest": {"neighbours": "1 N at a mean 2.19 Å and 9 Ru at a mean 2.68 Å", "Voronoi_volume_A3": 14.1}, "guest_to_neighbours_A": {"N": [2.1], "Ru": [2.74, 2.74, 2.78, 2.78, 2.79, 2.82, 2.85, 2.86, 2.89]}, "guest_Voronoi_volume_A3": 15.5, "largest_move_of_the_host_A": 0.16, "guest_Bader_charge_e": 1.79, "segregation_energy_eV": -1.57}}, {"form": "in place of Ru, 1.0 Å from the plane", "such_places_per_nm2": 1.89, "r²SCAN": {"site_without_the_guest": {"neighbours": "1 N at a mean 2.49 Å, 9 Ru at a mean 2.68 Å and 1 Si at a mean 2.62 Å", "Voronoi_volume_A3": 14.9}, "guest_off_that_site_A": 0.54, "guest_to_neighbours_A": {"N": [2.3, 2.55], "Ru": [2.7, 2.7, 2.73, 2.74, 2.94, 2.99, 3.0, 3.06, 3.11], "Si": [2.7]}, "guest_Voronoi_volume_A3": 15.8, "largest_move_of_the_host_A": 0.52, "guest_Bader_charge_e": 1.82, "segregation_energy_eV": -1.43}}, {"form": "in place of Ru, 1.0 Å from the plane (the tightest site)", "such_places_per_nm2": 1.89, "r²SCAN": {"site_without_the_guest": {"neighbours": "1 N at a mean 2.09 Å, 1 Si at a mean 2.44 Å and 9 Ru at a mean 2.68 Å", "Voronoi_volume_A3": 12.8}, "guest_to_neighbours_A": {"N": [2.04], "Si": [2.6], "Ru": [2.67, 2.68, 2.7, 2.71, 2.75, 2.86, 2.88, 2.89, 2.97]}, "guest_Voronoi_volume_A3": 14.2, "largest_move_of_the_host_A": 0.23, "guest_Bader_charge_e": 1.75, "segregation_energy_eV": -0.88}}], "lowest_form": {"segregation_energy_eV": {"r²SCAN": -1.87}, "agreement": "In r²SCAN the interface binds the guest."}, "cohesion": {"method": "The cell is parted between its two materials by 13 Å of vacuum, with a dipole correction, and relaxed. The change in the work of separation is the guest's energy on the faces less that in its lowest form at the interface (Rice and Wang's measure), so a positive one strengthens it and a negative one embrittles it. This is ideal brittle parting, with no plasticity, and it matters only as far as the guest gathers there. r²SCAN relaxed 5 of the potential's forms on the faces. The two materials stay joined at the cell's second interface.", "lab_check": "This sort missed its lab check, of the sign of a guest's effect on adhesion. With the guest in the lowest form that counted on either face, r²SCAN (in some cases r²SCAN+rVV10) had the right sign in 12 of 13 cases where it lowers a measured adhesion, and in 6 of 11 where it raises one (3 of 11 before we found values on oxides' faces unsound, and stopped counting them). With the guest kept on the wire's face those were 9 of 13 and 9 of 11. Most of the measurements are loose, and a bare face can be far more reactive than a real one.", "doubts": ["Some of these results are doubtful; see the notes after them."], "with_the_guest_on_the_face_of_the_wire": {"form": "in place of Ru, 0.3 Å beyond the outermost plane of the face of Ru", "r²SCAN": {"site_without_the_guest": {"neighbours": "9 Ru at a mean 2.66 Å"}, "guest_off_that_site_A": 0.33, "guest_to_neighbours_A": {"Ru": [2.8, 2.8, 2.8, 2.8, 2.81, 2.81, 2.82, 2.82, 2.83]}, "largest_move_of_the_host_A": 0.09, "guest_Bader_charge_e": 1.54, "change_in_work_function_eV": -0.09, "segregation_energy_eV": -1.25}, "change_in_work_of_separation_eV_per_guest": {"r²SCAN": 0.62}, "at_this_coverage": {"r²SCAN": {"J_m2": 0.06, "percent_of_the_clean_work": 2.4}}, "agreement": "In r²SCAN it raises the work of this parting, which isn't the easiest."}, "with_the_guest_on_the_face_of_the_other_material": {"form": "added, 0.3 Å beyond the outermost plane of the face of Si3N4", "r²SCAN": {"guest_to_neighbours_A": {"N": [2.08, 2.12, 2.2], "Si": [2.62, 2.87, 3.03, 3.15]}, "largest_move_of_the_host_A": 1.29, "guest_Bader_charge_e": 2.24, "change_in_work_function_eV": -0.34, "segregation_energy_eV": -1.53}, "change_in_work_of_separation_eV_per_guest": {"r²SCAN": 0.35}, "at_this_coverage": {"r²SCAN": {"J_m2": 0.04, "percent_of_the_clean_work": 1.3}}, "agreement": "In r²SCAN it raises the work of separation of the interface."}, "notes_on_the_results": {"doubts": ["So its faces are metastable, and the value of a guest that disturbs them is unsure by up to about 0.7 eV.", "The bare Si3N4 is rough and soft. "]}}, "structure": {"about": "The lowest form at the interface, relaxed in r²SCAN, in Å, from the guest outwards. The interface is normal to z.", "cell": [[13.522, 0.0, 0.0], [-6.761, 11.71, 0.0], [0.0, 0.0, 24.551]], "atoms": "Hf 0.00 0.00 0.00; N -1.98 0.96 -0.17; N 0.03 -2.27 -0.17; N 1.93 1.35 -0.18; N 2.06 -1.02 1.11; Ru 0.99 -0.06 -2.41; N -0.16 2.35 1.18; N -2.02 -1.41 1.17; Si 2.72 -0.18 -0.31; Si -1.14 2.53 -0.30; Ru -1.83 0.04 -2.19; Si -1.71 -2.41 -0.28; Si -2.79 0.18 1.13; Si 1.17 -2.58 1.08; Si 1.61 2.34 1.15; Ru -0.32 -2.33 -2.30; Ru -0.37 2.27 -2.44; N -2.24 1.00 2.57; N 2.05 1.42 2.57; N 0.23 -2.52 2.56; Si 2.75 -0.20 2.55; Si -1.20 2.44 2.59; Si -1.52 -2.33 2.59; Ru 2.26 2.20 -2.26; Ru 2.29 -2.45 -2.36; Ru 3.75 -0.05 -2.39; N 4.45 0.04 -0.22; Ru -0.44 -0.81 -4.38; Ru -3.21 -2.28 -2.19; N -2.15 3.96 -0.22; Ru -3.22 2.28 -2.34; N -4.50 -0.03 0.95; N 2.26 -3.94 0.96; N 2.30 3.92 1.03; N -2.22 -4.11 -0.19; N 2.25 -1.07 3.97; N -0.21 2.42 4.02; N -2.00 -1.46 4.02; Ru 0.97 1.50 -4.47; Si 1.56 2.27 4.00; Si -2.74 0.15 4.00; Si 1.23 -2.52 3.98; Ru -1.80 1.50 -4.43; Ru -4.49 -0.03 -2.35; Ru 2.31 -0.86 -4.46; N -2.23 3.87 2.52; N 4.51 -0.05 2.52; N -2.23 -3.93 2.54; Ru 0.85 4.63 -2.26; N 4.53 -2.70 -0.25; N -4.62 -2.55 -0.35; Ru 0.94 -4.69 -2.34; Si -3.91 3.61 -0.28; N -4.46 2.75 1.14; N 0.25 5.40 -0.34; Ru -3.12 -0.83 -4.35; Ru -1.85 4.51 -2.38; N 4.73 2.46 1.16; Si 5.22 1.67 -0.31; Ru 0.91 -3.17 -4.39; N -0.13 -5.39 1.13; Ru -1.86 -4.63 -2.36; Si -5.18 -1.65 1.03; Si 4.03 -3.68 1.03; Si 1.25 5.34 1.06; Si -1.11 -5.49 -0.29; Ru -1.79 -3.11 -4.38; Si 5.59 -1.35 -0.28; Si -5.55 1.37 1.04; Si -1.46 5.62 -0.30; Si 4.06 4.05 1.06; Si -4.03 -4.20 -0.31; N 0.24 5.30 2.51; Ru -0.42 3.84 -4.43; N -4.71 -2.50 2.52; Ru 3.59 1.51 -4.45; N 4.51 -2.88 2.53; Si 1.62 -5.60 1.04; N 2.03 1.38 5.41; N -2.22 1.00 5.42; N 0.24 -2.50 5.41; N -4.49 -0.04 3.95; N 2.27 3.88 3.95; Ru 4.93 2.32 -2.48; Si -3.99 3.67 2.55; N 2.27 -3.94 3.95; Ru 4.97 -2.54 -2.31; Si 5.24 1.57 2.56; Si -1.18 -5.37 2.54; Si 2.77 -0.23 5.42; Si -1.20 2.44 5.46; Si -1.52 -2.33 5.46; Ru 2.26 3.84 -4.34; Si -1.52 5.50 2.53; Si -3.99 -4.11 2.56; Si 5.57 -1.47 2.55; Ru 3.66 4.68 -2.27; Ru 3.56 -4.74 -2.33; Ru -4.52 1.52 -4.37; Ru 3.63 -3.20 -4.39; Ru 0.92 -0.06 -6.54; N -4.50 2.83 3.99; Ru -3.20 3.83 -4.40; N 4.76 2.44 3.99; N -0.20 -5.38 3.97; Ru -5.90 2.26 -2.25; Si 1.23 5.30 3.95; N -6.58 1.37 -0.36; Ru 5.04 -0.88 -4.39; Si -5.21 -1.65 3.96; Ru -1.80 -0.06 -6.51; Si 4.03 -3.75 3.95; Ru 6.43 -0.05 -2.22; N 6.60 -1.44 1.14; Ru -0.44 2.29 -6.52; N -4.61 5.17 -0.27; Si -5.54 1.39 3.96; Ru -0.44 -2.38 -6.51; Si 4.04 4.06 3.95; Ru -4.62 4.70 -2.32; Si 1.56 -5.57 3.96; N -2.24 3.86 5.44; Ru -4.50 -3.16 -4.43; Ru -0.43 -5.51 -4.39; N 4.53 -0.04 5.44; N -2.24 -3.94 5.45; N -6.52 1.40 2.51; N 4.76 -5.28 1.12; N 2.28 -1.09 6.83; Ru 2.28 2.30 -6.55; N -0.20 2.43 6.89; Ru 2.27 -2.41 -6.53; N -2.01 -1.46 6.89; Ru -5.85 -0.87 -4.34; Si 1.55 2.25 6.83; Si -2.74 0.14 6.85; Si 1.23 -2.52 6.83; Ru 2.25 -5.52 -4.40; Ru 3.64 -0.06 -6.53; N -4.70 5.29 2.53; N 0.24 5.31 5.38; Ru -3.15 2.28 -6.51; Ru -3.14 -2.38 -6.50; N -4.73 -2.52 5.40; N 4.54 -2.91 5.40; Si -4.00 3.67 5.44; Si 5.24 1.58 5.44; Si -1.19 -5.37 5.41; Ru -3.14 -5.54 -4.43; N 6.55 -1.48 3.99; Si -1.52 5.48 5.40; Si -4.00 -4.13 5.44; Si 5.57 -1.47 5.44; Ru -4.49 -0.06 -6.55; Ru 0.93 4.61 -6.54; Ru 0.91 -4.74 -6.51; N 2.27 3.86 6.83; Ru -1.80 4.63 -6.52; N 4.76 -5.36 3.97; N -4.49 -0.05 6.86; N 2.27 -3.95 6.85; Ru -1.78 -4.72 -6.51; Ru -5.89 3.85 -4.35; Ru 6.39 -4.80 -2.27; Ru 6.35 -3.21 -4.34; Ru 7.73 -2.44 -2.23; Ru 4.97 2.30 -6.52; Ru 5.00 -2.41 -6.51; Ru -7.18 1.50 -4.44; N -6.52 1.41 5.40; N 2.08 1.36 8.22; N -2.22 1.05 8.23; N 0.21 -2.52 8.23; Ru 4.97 -5.52 -4.38; N -4.51 2.81 6.88; N -0.21 -5.38 6.84; N 4.75 2.43 6.88; Si 1.23 5.29 6.82; Ru -0.44 -0.84 -8.67; Si -5.21 -1.66 6.84; Si 2.80 -0.25 8.29; Si 4.03 -3.77 6.83; Ru 3.60 4.62 -6.54; Si -1.18 2.45 8.36; Si -1.52 -2.30 8.37; Ru 3.62 -4.75 -6.51; Ru 0.92 1.50 -8.68; Si 4.02 4.04 6.82; Si -5.54 1.38 6.84; N -4.73 5.28 5.40; Ru -7.30 4.61 -2.27; Si 1.55 -5.57 6.83; Ru -1.78 1.51 -8.68; Ru 2.27 -0.81 -8.67; Ru -5.85 2.29 -6.51; Ru 6.34 -0.07 -6.51; Ru -4.51 4.62 -6.51; Ru -3.13 -0.84 -8.67; Ru 0.90 -3.18 -8.66; Ru -1.79 -3.19 -8.65; Ru -0.44 3.86 -8.68; Ru 3.61 1.50 -8.68; N -2.26 3.83 8.42; N -2.25 -3.93 8.42; N 4.55 -0.05 8.42; N 6.56 -1.49 6.88; N 0.20 5.26 8.22; Ru 2.27 3.85 -8.68; N -4.68 -2.56 8.23; N 4.54 -2.88 8.23; Ru -4.49 1.52 -8.67; Ru 3.63 -3.16 -8.66; N 4.75 -5.38 6.83; N 2.23 -1.12 9.62; Si -1.20 -5.34 8.29; Si 5.21 1.57 8.36; Si -4.02 3.65 8.37; Ru -3.14 3.86 -8.66; Ru 4.96 -0.84 -8.66; Si 1.23 -2.48 9.63; Si 1.63 2.21 9.65; Si -1.55 5.45 8.29; N -1.86 -1.32 9.79; Si -2.67 0.25 9.70; N -0.14 2.47 9.79; N -8.87 4.83 -0.36; Si -3.99 -4.16 8.36; Si 5.59 -1.49 8.37; Ru 6.32 -4.75 -6.52; Ru -4.50 -3.18 -8.68; Ru -0.46 -5.53 -8.67; Ru 7.68 -2.39 -6.50; N 9.02 -4.98 1.17; Ru -8.58 3.90 -4.44; Ru 7.64 -5.58 -4.43; Ru -5.86 -0.84 -8.67; Ru 9.02 -4.79 -2.47; Ru 2.28 -5.53 -8.66; N -8.97 4.91 2.52; N 2.27 3.86 9.60; N -4.49 -0.05 9.63; N -6.58 1.37 8.23; N 2.27 -3.95 9.63; Ru -3.13 -5.52 -8.66; Ru -7.20 4.64 -6.53; N -4.70 5.26 8.23; Ru 0.90 -0.06 -10.83; Ru -1.78 -0.03 -10.81; Ru -0.43 2.32 -10.75; N -0.17 -5.40 9.62; Si 1.16 5.23 9.65; N 9.02 -4.97 3.99; Ru -0.46 -2.38 -10.80; Si 4.06 -3.78 9.63; Si -5.15 -1.78 9.70; N 4.67 2.46 9.79; Ru -5.85 3.85 -8.67; Ru 6.32 -3.18 -8.66; Ru 2.25 -2.37 -10.73; N -4.70 2.87 9.79; Si 4.02 4.13 9.65; Si 1.52 -5.59 9.63; Ru 2.27 2.25 -10.83; Si -5.66 1.38 9.70; Ru -7.20 1.51 -8.68; Ru 4.99 -5.53 -8.67; Ru 3.60 -0.03 -10.85; Ru -3.09 2.31 -10.78; Ru -3.15 -2.45 -10.78; N -8.98 4.90 5.39; Ru -4.49 -0.05 -10.77; Ru -0.53 -0.89 11.63; Ru 0.91 -4.76 -10.73; Ru 0.84 1.45 11.67; Ru 0.88 4.66 -10.83; Ru -1.79 1.50 11.60; Ru 2.26 -0.84 11.65; N 6.61 -1.69 9.79; Ru -1.76 4.65 -10.85; N 4.74 -5.33 9.62; Ru -1.79 -4.76 -10.85; Ru 4.95 2.28 -10.75; Ru 9.02 -4.74 -6.51; Ru 4.99 -2.38 -10.80; Ru -0.43 3.82 11.58; Ru -3.17 -0.90 11.79; Ru 3.65 1.54 11.58; Ru 0.87 -3.17 11.80; Ru -1.80 -3.19 11.70; Ru 3.65 -4.73 -10.73; Ru 3.66 4.65 -10.83; N 9.02 -4.99 6.88; Ru 6.28 -0.01 -10.78; Ru -5.87 2.29 -10.81; Ru -4.49 4.61 -10.80; Ru 2.27 3.86 11.75; Ru -4.42 1.53 11.79; Ru -3.12 3.85 11.70; Ru 4.96 -0.81 11.70; Ru 3.65 -3.13 11.80; Ru -8.55 3.86 -8.68; Ru 7.67 -5.52 -8.68; Ru -4.51 -3.16 11.60; Ru -0.42 -5.52 11.65; N -9.00 4.94 8.22; Ru -5.90 -0.77 11.79; Ru -3.17 -5.50 11.58; Ru 2.29 -5.55 11.80; Ru 6.32 -4.72 -10.82; Ru 7.69 -2.41 -10.81; Ru -5.75 3.81 11.63; Ru 6.32 -3.06 11.63; Ru -7.18 1.52 11.60; Ru -7.18 4.63 -10.83; Ru 4.97 -5.50 11.65; N 9.04 -5.08 9.79; Ru 9.05 -4.75 -10.74; Ru -8.46 3.82 11.67; Ru 7.66 -5.42 11.67"}, "notes_on_the_results": {"doubts": ["In PBEsol and RPBE, at the interface, there's no value. Another form or spin state lies over 0.05 eV below r²SCAN's lowest there, in those methods."]}, "run_times": ["relaxations with the learned potential PET-MAD, which propose the guest's sites, 3 runs (96 to 318 atoms): 143 to 574 s each on 16 vCPUs (AMD EPYC).", "r²SCAN relaxation, 4 runs (96 to 97 atoms): 80 to 551 s each on 8 vCPUs (AMD EPYC, AMD EPYC 9755).", "r²SCAN single point, with a search for lower electronic states, in the DFT code, 2 runs (96 atoms): 664 to 1,044 s each on 8 vCPUs (AMD EPYC, AMD EPYC 9755).", "PBEsol stresses of the perfect crystal, for its lattice, in the DFT code (2 atoms): 13 s on 16 vCPUs (AMD EPYC).", "PBEsol single point, with a search for lower electronic states, in the DFT code, 2 runs (96 atoms): 578 to 649 s each on 8 vCPUs (AMD EPYC, AMD EPYC 9755).", "RPBE stresses of the perfect crystal, for its lattice, in the DFT code (2 atoms): 13 s on 16 vCPUs (AMD EPYC).", "RPBE single point, with a search for lower electronic states, in the DFT code, 2 runs (96 atoms): 588 to 654 s each on 8 vCPUs (AMD EPYC, AMD EPYC 9755).", "r²SCAN relaxation, 10 runs (318 to 319 atoms): 293 to 919 s each on 16 vCPUs (AMD EPYC, AMD EPYC 9755, Intel Xeon, Intel Xeon 6975P-C).", "r²SCAN single point, with a search for lower electronic states, in the DFT code, 2 runs (318 atoms): 98 to 161 s each on one H200.", "r²SCAN single point, with a search for lower electronic states, in the DFT code, 10 runs (318 to 319 atoms): 105 to 199 s each on one H100.", "PBEsol single point, with a search for lower electronic states, in the DFT code, 4 runs (318 to 319 atoms): 56 to 90 s each on one H100.", "PBEsol single point, with a search for lower electronic states, in the DFT code, 2 runs (318 atoms): 62 to 79 s each on one H200.", "RPBE single point, with a search for lower electronic states, in the DFT code, 4 runs (318 to 319 atoms): 60 to 92 s each on one H100.", "RPBE single point, with a search for lower electronic states, in the DFT code, 2 runs (318 atoms): 68 to 84 s each on one H200.", "r²SCAN relaxation (318 atoms): 30 s on one H200.", "r²SCAN relaxation, 10 runs (317 to 319 atoms): 21 to 51 s each on one H100.", "r²SCAN relaxation (317 atoms): 533 s on 32 vCPUs (Intel Xeon)."]}